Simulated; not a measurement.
{"formula": "Li5NbO5", "space_group": "C2/c", "property": "orbital make-up of the electronic states", "method": {"name": "r²SCAN, with Löwdin's projections of the states", "program": "our DFT code", "known_error": "In our tests on 61 crystals, our DFT code and VASP agreed within 0.05 eV on a centre and 1 point on a share nine times in ten, but another choice of orbitals often changes a share by 10 to 60% of itself, and typically moves a centre by 0.1 eV, or by 0.3 for an early metal's d and 0.7 for a metal's p."}, "notes": ["Our DFT code projects the states on free atoms' orbitals, made orthogonal by Löwdin's method, and our own script averages over energy, so counts and shares are approximate.", "A shell's centre is the mean energy of the middle 80% of its filled states, over all its element's atoms, and its marks are the means around their 10% and 90% points. Its count includes its share of the bonds, so a formally empty shell has one too.", "What a shell has below the lowest energy that is counted, as in the 2s bands of N, O and F, is left out, so its count can be short.", "Energies are from the valence-band top, and states are counted down to −12 eV. A shell may have gaps between its marks, so its centre is a mean and needn't be a level. Weight in a distant band can pull a mark far out, and the centre too.", "The shares of the highest filled and the lowest empty state are means over any states that are degenerate with them. Those within 0.3 eV can differ, since a flatter band nearby can outweigh that state.", "The rest of the states lies in shells that aren't named, such as most elements' outer s, or in no orbital, as between the atoms. At the lowest empty state it is so large that the named shells are a poor description. Most metals' empty p shells aren't projected on, so their neighbours' counts and shares take in part of that weight.", "The remaining notes are on the crystal's structure and ground state.", "In a wide-gap oxide of Ti, V, Nb, Ta, Mo or W, the gap in r²SCAN is typically 0 to 15% below the measured edge of absorption, by our tests."], "caution": "The crystal's structure or ground state is in some doubt; see the notes after the results.", "structure": {"cell": {"a": 5.66, "b": 9.209, "c": 8.948, "beta": 104.25}, "sites": [["Li", "4e", 0, 0.1694, 0.25], ["Li", "8f", 0.1243, 0.3253, 0.0598], ["Li", "8f", 0.1583, 0.1138, 0.5422], ["Nb", "4e", 0, 0.5872, 0.25], ["O", "4e", 0, 0.3852, 0.25], ["O", "8f", 0.1584, 0.3306, 0.6064], ["O", "8f", 0.1863, 0.1123, 0.0878]], "relaxed_in": "r²SCAN", "starting_structure": "a calculated one from the Alexandria database"}, "values": {"filled_shells": {"Nb 4d": {"electrons_per_atom": 2.7, "centre_eV": -3.27, "lower_mark_eV": -3.8, "upper_mark_eV": -2.2}, "O 2p": {"electrons_per_atom": 5.1, "centre_eV": -1.75, "lower_mark_eV": -3.5, "upper_mark_eV": -0.3}}, "shares_within_0.3_eV_of_the_valence_band_top_percent": {"O 2p": 97, "the rest": 2}, "shares_within_0.3_eV_of_the_conduction_band_bottom_percent": {"Nb 4d": 47, "O 2p": 17, "the rest": 36}, "shares_of_the_highest_filled_state_percent": {"O 2p": 98, "the rest": 2}, "shares_of_the_lowest_empty_state_percent": {"Nb 4d": 15, "O 2p": 7, "the rest": 78}}, "ground_state": {"method": "r²SCAN", "program": "our DFT code", "energy_above_hull_meV_per_atom": 32, "magnetic_order": "none"}, "notes_on_the_results": {"notes": ["The remaining notes are on the crystal's structure and ground state.", "Another structure of this formula, one from the Materials Project in space group C2/m, lies 22 meV per atom below the crystal."]}, "run_times": {"this_property": ["Our DFT code, r²SCAN single point with density of states (22 atoms, 108 k-points, 1,008-point k-mesh for the density of states): 23 s on 16 vCPUs (AMD EPYC)."]}}